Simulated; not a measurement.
{"formula": "Hf6CrIn2", "space_group": "P-62m", "property": "electric field gradients and quadrupole couplings", "method": {"name": "r²SCAN", "program": "dft", "known_error": "In our tests on 74 crystals, none a known magnet or with a U, 83 quadrupole couplings lay typically 10% from the measured ones, but small ones can be far off, and in four salts with nearly degenerate d orbitals Fe's Mössbauer splittings were mostly 1.6 to 3 times too large."}, "notes": ["The gradients are for atoms at rest. Vzz is the tensor's principal value of largest size. A coupling is the size of eQVzz/h, for the isotope's tabulated quadrupole moment Q (Stone, IAEA, INDC(NDS)-0833, 2021). A site's number counts its element's sites in the structure's order.", "Spin–orbit coupling is left out, which can move the gradients at and beside Hf and In. In our tests it moved some heavy elements' by next to nothing, and Bi's in Bi₂Se₃ by over half.", "The remaining notes are on the crystal's structure and ground state.", "r²SCAN puts the magnetic metals Cr, Fe and Co too low in energy beside many of their compounds, so one that has been made can seem unstable, most of all where that element is among its competing phases.", "r²SCAN can give a metal moments that are too large, or that the real one lacks, and can choose the wrong order."], "caution": "Some of these results are doubtful; see the notes after them.", "values": {"sites": {"Hf1": {"Vzz_1e21_V_per_m2": 20.0, "asymmetry": 0.5, "isotope": "177Hf", "quadrupole_coupling_size_MHz": 1632, "highest_NQR_line_MHz": 341}, "Hf2": {"Vzz_1e21_V_per_m2": -8.53, "asymmetry": 0.34, "isotope": "177Hf", "quadrupole_coupling_size_MHz": 695, "highest_NQR_line_MHz": 147}, "Cr": {"Vzz_1e21_V_per_m2": 6.05, "asymmetry": 0.02, "isotope": "53Cr", "quadrupole_coupling_size_MHz": 22.0, "highest_NQR_line_MHz": 11.0}, "In": {"Vzz_1e21_V_per_m2": 17.0, "asymmetry": 0.0, "Vzz_axis": "along c (towards a neighbouring In)", "isotope": "115In", "quadrupole_coupling_size_MHz": 318, "highest_NQR_line_MHz": 53.0}}}, "structure": {"cell": {"a": 8.07, "c": 3.409}, "sites": [["Hf", "3f", 0.3747, 0, 0], ["Hf", "3g", 0.7454, 0, 0.5], ["Cr", "1a", 0, 0, 0], ["In", "2d", "1/3", "2/3", 0.5]], "relaxed_in": "r²SCAN", "starting_structure": "a calculated one from the Alexandria database"}, "ground_state": {"method": "r²SCAN", "program": "dft", "energy_above_hull_meV_per_atom": 49, "magnetic_order": "antiferromagnetic"}, "notes_on_the_results": {"notes": ["By Löwdin's projections, In's p orbital along the axis of Vzz holds 0.73 electrons, and the two across it 0.97 each on average. These counts move charge from anions to cations, so they compare only between sites with like neighbours, and to about 0.03 electron. In our tests such counts followed large changes of a gradient, but not always those of about 10%.", "At Hf1, Hf2 and Cr, a coarser mesh of k-points may change the gradient by up to a quarter, or by 0.04 × 10²¹ V/m² where it is small.", "The gradients are those of the magnetic state, whose order, uneven filling of the orbitals or slight distortion can give a site a gradient or an asymmetry that the structure's symmetry forbids. Where it makes a site's atoms differ, the largest is given. Vzz runs from +18.6 to +20.0 at Hf1 and from −8.53 to −8.09 at Hf2. An NQR line leaves out the hyperfine field of that order, which would split it."]}, "run_times": {"this_property": ["r²SCAN single point with electric field gradients, 2 runs (18 atoms, spin-polarised): 3.5 min (240 k-points) and 5.8 min (576 k-points) on 16 vCPUs (Intel Xeon).", "r²SCAN single point (18 atoms, 240 k-points, spin-polarised): 2.2 min on 16 vCPUs (AMD EPYC).", "Together these used 3.1 vCPU-hours."]}}